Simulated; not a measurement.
{"series": "Ions by the loss of X from GaClX, in the gas", "what_changes": "the ligand X", "about": "These values are gathered from the members' own records, and the series may have further members that aren't given here. A pair of members is compared in the methods that have both. The methods disagree on it if two put it in opposite orders, each by more than any stated margin, and it's otherwise too close to tell if one is within that margin. Signs are counted likewise. A percentage is null where the mean size is within the margin. Agreement between methods doesn't show that they're right.", "quantities": [{"quantity": "the threshold at 0 K of dissociative attachment, with the electron on what is lost, in eV", "methods_and_checks": ["A threshold is the least energy that an electron has to bring for the parts at rest, with no barrier or resonance calculated, and a negative one means that the step gives out energy. Single points in PySCF, in a triple-zeta basis with diffuse functions (quadruple zeta for CCSD(T)), on ωB97X-D3(BJ) structures, with a shared spin–orbit shift and, unless the value is vertical, zero-point energy. A member may never have been made. Each ion has the lowest form that any start reached. Other isomers weren't searched for, and may lie lower. Thresholds of attachment aren't checked against measurements."], "members": [{"member": "e⁻ + GaHCl → GaCl + H⁻ (X = H)", "ωB97M-V": 0.15, "PBE0-D3(BJ)": 0.38, "r²SCAN-D4": 0.44, "B2GP-PLYP-D3(BJ)": 0.39, "CCSD(T)": 0.21}, {"member": "e⁻ + GaMeCl → GaCl + CH3⁻ (X = Me)", "ωB97M-V": 0.75, "PBE0-D3(BJ)": 0.97, "r²SCAN-D4": 1.0, "B2GP-PLYP-D3(BJ)": 0.87, "CCSD(T)": 0.75}, {"member": "e⁻ + GaEtCl → GaCl + C2H5⁻ (X = Et)", "ωB97M-V": 0.88, "PBE0-D3(BJ)": 1.11, "r²SCAN-D4": 1.13, "B2GP-PLYP-D3(BJ)": 1.02, "CCSD(T)": 0.89}, {"member": "e⁻ + GaFCl → GaCl + F⁻ (X = F)", "ωB97M-V": -0.33, "PBE0-D3(BJ)": -0.17, "r²SCAN-D4": -0.02, "B2GP-PLYP-D3(BJ)": -0.27, "CCSD(T)": -0.27}, {"member": "e⁻ + GaCl2 → GaCl + Cl⁻ (X = Cl)", "ωB97M-V": -1.62, "PBE0-D3(BJ)": -1.41, "r²SCAN-D4": -1.33, "B2GP-PLYP-D3(BJ)": -1.5, "CCSD(T)": -1.57}, {"member": "e⁻ + GaClBr → GaCl + Br⁻ (X = Br)", "ωB97M-V": -1.87, "PBE0-D3(BJ)": -1.65, "r²SCAN-D4": -1.59, "B2GP-PLYP-D3(BJ)": -1.73, "CCSD(T)": -1.85}, {"member": "e⁻ + GaClI → GaCl + I⁻ (X = I)", "ωB97M-V": -2.17, "PBE0-D3(BJ)": -1.93, "r²SCAN-D4": -1.88, "B2GP-PLYP-D3(BJ)": -1.97, "CCSD(T)": -2.14}, {"member": "e⁻ + GaCl(NH2) → GaCl + NH2⁻ (X = NH2, amido)", "ωB97M-V": 0.62, "PBE0-D3(BJ)": 0.82, "r²SCAN-D4": 0.88, "B2GP-PLYP-D3(BJ)": 0.72, "CCSD(T)": 0.64}, {"member": "e⁻ + GaCl(NMe2) → GaCl + NMe2⁻ (X = NMe2, dimethylamido)", "ωB97M-V": 0.27, "PBE0-D3(BJ)": 0.41, "r²SCAN-D4": 0.44, "B2GP-PLYP-D3(BJ)": 0.45, "CCSD(T)": 0.39}, {"member": "e⁻ + GaCl(NEtMe) → GaCl + NEtMe⁻ (X = NEtMe, ethylmethylamido)", "ωB97M-V": 0.16, "PBE0-D3(BJ)": 0.32, "r²SCAN-D4": 0.34, "B2GP-PLYP-D3(BJ)": 0.34, "CCSD(T)": 0.27}, {"member": "e⁻ + GaCl(NEt2) → GaCl + NEt2⁻ (X = NEt2, diethylamido)", "ωB97M-V": 0.06, "PBE0-D3(BJ)": 0.22, "r²SCAN-D4": 0.23, "B2GP-PLYP-D3(BJ)": 0.25, "CCSD(T)": 0.17}, {"member": "e⁻ + GaCl(OH) → GaCl + OH⁻ (X = OH, hydroxo)", "ωB97M-V": 0.27, "PBE0-D3(BJ)": 0.46, "r²SCAN-D4": 0.57, "B2GP-PLYP-D3(BJ)": 0.34, "CCSD(T)": 0.28}, {"member": "e⁻ + GaCl(OMe) → GaCl + OCH3⁻ (X = OMe, methoxo)", "ωB97M-V": -0.12, "PBE0-D3(BJ)": 0.01, "r²SCAN-D4": 0.12, "B2GP-PLYP-D3(BJ)": 0.03, "CCSD(T)": -0.04}, {"member": "e⁻ + GaCl(OEt) → GaCl + OEt⁻ (X = OEt, ethoxo)", "ωB97M-V": -0.21, "PBE0-D3(BJ)": -0.08, "r²SCAN-D4": 0.0, "B2GP-PLYP-D3(BJ)": -0.07, "CCSD(T)": -0.14}, {"member": "e⁻ + GaCl(OiPr) → GaCl + OiPr⁻ (X = OiPr, isopropoxo)", "ωB97M-V": -0.28, "PBE0-D3(BJ)": -0.13, "r²SCAN-D4": -0.05, "B2GP-PLYP-D3(BJ)": -0.13, "CCSD(T)": -0.21}], "agreement": {"margin": 0.05, "all methods": {"on_each_member's_sign": {"agree": 11, "disagree": 1, "too_close_to_tell": 3}, "on_each_pair's_order": {"agree": 96, "disagree": 2, "too_close_to_tell": 7}}, "PBE0-D3(BJ) against ωB97M-V": {"on_each_member's_sign": {"agree": 14, "disagree": 0, "too_close_to_tell": 1}, "on_each_pair's_order": {"agree": 100, "disagree": 0, "too_close_to_tell": 5}, "mean_difference": 0.185, "mean_absolute_difference_as_percent_of_the_mean_size": 28.4, "mean_absolute_difference_in_changes_between_members_as_percent_of_their_mean_size": 4.5}, "r²SCAN-D4 against ωB97M-V": {"on_each_member's_sign": {"agree": 11, "disagree": 1, "too_close_to_tell": 3}, "on_each_pair's_order": {"agree": 99, "disagree": 0, "too_close_to_tell": 6}, "mean_difference": 0.248, "mean_absolute_difference_as_percent_of_the_mean_size": 38.1, "mean_absolute_difference_in_changes_between_members_as_percent_of_their_mean_size": 5.4}, "B2GP-PLYP-D3(BJ) against ωB97M-V": {"on_each_member's_sign": {"agree": 14, "disagree": 0, "too_close_to_tell": 1}, "on_each_pair's_order": {"agree": 100, "disagree": 0, "too_close_to_tell": 5}, "mean_difference": 0.145, "mean_absolute_difference_as_percent_of_the_mean_size": 22.3, "mean_absolute_difference_in_changes_between_members_as_percent_of_their_mean_size": 5.5}, "CCSD(T) against ωB97M-V": {"on_each_member's_sign": {"agree": 14, "disagree": 0, "too_close_to_tell": 1}, "on_each_pair's_order": {"agree": 100, "disagree": 0, "too_close_to_tell": 5}, "mean_difference": 0.0547, "mean_absolute_difference_as_percent_of_the_mean_size": 8.4, "mean_absolute_difference_in_changes_between_members_as_percent_of_their_mean_size": 4.5}}}, {"quantity": "the threshold at 0 K of dissociative ionisation, in eV", "methods_and_checks": ["A threshold is the least energy that an electron has to bring for the parts at rest, with no barrier or resonance calculated, and a negative one means that the step gives out energy. Single points in PySCF, in a triple-zeta basis with diffuse functions (quadruple zeta for CCSD(T)), on ωB97X-D3(BJ) structures, with a shared spin–orbit shift and, unless the value is vertical, zero-point energy. A member may never have been made. Each ion has the lowest form that any start reached. Other isomers weren't searched for, and may lie lower. The check that follows covers only the members that are marked as within it. On 16 measured thresholds of dissociative ionisation (of halomethanes, three hydrides and three carbonyls), ωB97M-V is off by a mean of 0.25 eV (2.1%), which passes the limit of 3% that was set beforehand, as do its trends."], "members": [{"member": "e⁻ + GaHCl → GaCl⁺ + H + 2 e⁻ (X = H)", "ωB97M-V": 10.84, "PBE0-D3(BJ)": 10.78, "r²SCAN-D4": 10.95, "B2GP-PLYP-D3(BJ)": 10.74, "CCSD(T)": 10.87}, {"member": "e⁻ + GaMeCl → GaCl⁺ + CH3 + 2 e⁻ (X = Me)", "ωB97M-V": 10.73, "PBE0-D3(BJ)": 10.71, "r²SCAN-D4": 10.7, "B2GP-PLYP-D3(BJ)": 10.66, "CCSD(T)": 10.74}, {"member": "e⁻ + GaEtCl → GaCl⁺ + C2H5 + 2 e⁻ (X = Et)", "ωB97M-V": 10.56, "PBE0-D3(BJ)": 10.53, "r²SCAN-D4": 10.52, "B2GP-PLYP-D3(BJ)": 10.52, "CCSD(T)": 10.61}, {"member": "e⁻ + GaFCl → GaCl⁺ + F + 2 e⁻ (X = F)", "ωB97M-V": 12.93, "PBE0-D3(BJ)": 12.87, "r²SCAN-D4": 13.1, "B2GP-PLYP-D3(BJ)": 12.93, "CCSD(T)": 13.01}, {"member": "e⁻ + GaCl2 → GaCl⁺ + Cl + 2 e⁻ (X = Cl)", "ωB97M-V": 11.89, "PBE0-D3(BJ)": 11.92, "r²SCAN-D4": 12.07, "B2GP-PLYP-D3(BJ)": 11.85, "CCSD(T)": 11.89}, {"member": "e⁻ + GaClBr → GaCl⁺ + Br + 2 e⁻ (X = Br)", "ωB97M-V": 11.29, "PBE0-D3(BJ)": 11.42, "r²SCAN-D4": 11.58, "B2GP-PLYP-D3(BJ)": 11.35, "CCSD(T)": 11.35}, {"member": "e⁻ + GaClI → GaCl⁺ + I + 2 e⁻ (X = I)", "ωB97M-V": 10.68, "PBE0-D3(BJ)": 10.85, "r²SCAN-D4": 10.96, "B2GP-PLYP-D3(BJ)": 10.79, "CCSD(T)": 10.74}, {"member": "e⁻ + GaCl(NH2) → GaCl⁺ + NH2 + 2 e⁻ (X = NH2, amido)", "ωB97M-V": 11.22, "PBE0-D3(BJ)": 11.18, "r²SCAN-D4": 11.24, "B2GP-PLYP-D3(BJ)": 11.21, "CCSD(T)": 11.3}, {"member": "e⁻ + GaCl(NMe2) → GaCl⁺ + NMe2 + 2 e⁻ (X = NMe2, dimethylamido)", "ωB97M-V": 10.66, "PBE0-D3(BJ)": 10.63, "r²SCAN-D4": 10.67, "B2GP-PLYP-D3(BJ)": 10.76, "CCSD(T)": 10.84}, {"member": "e⁻ + GaCl(NEtMe) → GaCl⁺ + NEtMe + 2 e⁻ (X = NEtMe, ethylmethylamido)", "ωB97M-V": 10.65, "PBE0-D3(BJ)": 10.63, "r²SCAN-D4": 10.68, "B2GP-PLYP-D3(BJ)": 10.75, "CCSD(T)": 10.84}, {"member": "e⁻ + GaCl(NEt2) → GaCl⁺ + NEt2 + 2 e⁻ (X = NEt2, diethylamido)", "ωB97M-V": 10.65, "PBE0-D3(BJ)": 10.62, "r²SCAN-D4": 10.67, "B2GP-PLYP-D3(BJ)": 10.76, "CCSD(T)": 10.84}, {"member": "e⁻ + GaCl(OH) → GaCl⁺ + OH + 2 e⁻ (X = OH, hydroxo)", "ωB97M-V": 11.9, "PBE0-D3(BJ)": 11.85, "r²SCAN-D4": 12.02, "B2GP-PLYP-D3(BJ)": 11.92, "CCSD(T)": 12.0}, {"member": "e⁻ + GaCl(OMe) → GaCl⁺ + OCH3 + 2 e⁻ (X = OMe, methoxo)", "ωB97M-V": 11.26, "PBE0-D3(BJ)": 11.2, "r²SCAN-D4": 11.34, "B2GP-PLYP-D3(BJ)": 11.37, "CCSD(T)": 11.44}, {"member": "e⁻ + GaCl(OEt) → GaCl⁺ + OEt + 2 e⁻ (X = OEt, ethoxo)", "note": "OEt keeps 1 imaginary mode, of up to 64i cm⁻¹, which pushing the atoms that way didn't remove.", "ωB97M-V": 11.26, "PBE0-D3(BJ)": 11.2, "r²SCAN-D4": 11.33, "B2GP-PLYP-D3(BJ)": 11.38, "CCSD(T)": 11.45}, {"member": "e⁻ + GaCl(OiPr) → GaCl⁺ + OiPr + 2 e⁻ (X = OiPr, isopropoxo)", "ωB97M-V": 11.37, "PBE0-D3(BJ)": 11.32, "r²SCAN-D4": 11.45, "B2GP-PLYP-D3(BJ)": 11.49, "CCSD(T)": 11.56}], "agreement": {"margin": 0.05, "all methods": {"on_each_member's_sign": {"agree": 15, "disagree": 0}, "on_each_pair's_order": {"agree": 83, "disagree": 11, "too_close_to_tell": 11}}, "PBE0-D3(BJ) against ωB97M-V": {"on_each_member's_sign": {"agree": 15, "disagree": 0}, "on_each_pair's_order": {"agree": 90, "disagree": 2, "too_close_to_tell": 13}, "mean_difference": -0.012, "mean_absolute_difference_as_percent_of_the_mean_size": 0.5, "mean_absolute_difference_in_changes_between_members_as_percent_of_their_mean_size": 9.6}, "r²SCAN-D4 against ωB97M-V": {"on_each_member's_sign": {"agree": 15, "disagree": 0}, "on_each_pair's_order": {"agree": 87, "disagree": 1, "too_close_to_tell": 17}, "mean_difference": 0.0927, "mean_absolute_difference_as_percent_of_the_mean_size": 0.9, "mean_absolute_difference_in_changes_between_members_as_percent_of_their_mean_size": 16.7}, "B2GP-PLYP-D3(BJ) against ωB97M-V": {"on_each_member's_sign": {"agree": 15, "disagree": 0}, "on_each_pair's_order": {"agree": 85, "disagree": 3, "too_close_to_tell": 17}, "mean_difference": 0.0393, "mean_absolute_difference_as_percent_of_the_mean_size": 0.7, "mean_absolute_difference_in_changes_between_members_as_percent_of_their_mean_size": 12.8}, "CCSD(T) against ωB97M-V": {"on_each_member's_sign": {"agree": 15, "disagree": 0}, "on_each_pair's_order": {"agree": 85, "disagree": 3, "too_close_to_tell": 17}, "mean_difference": 0.106, "mean_absolute_difference_as_percent_of_the_mean_size": 0.9, "mean_absolute_difference_in_changes_between_members_as_percent_of_their_mean_size": 12.0}}}, {"quantity": "the threshold at 0 K of dissociative attachment, with the electron on what remains, in eV", "methods_and_checks": ["A threshold is the least energy that an electron has to bring for the parts at rest, with no barrier or resonance calculated, and a negative one means that the step gives out energy. Single points in PySCF, in a triple-zeta basis with diffuse functions (quadruple zeta for CCSD(T)), on ωB97X-D3(BJ) structures, with a shared spin–orbit shift and, unless the value is vertical, zero-point energy. A member may never have been made. Each ion has the lowest form that any start reached. Other isomers weren't searched for, and may lie lower. Thresholds of attachment aren't checked against measurements."], "members": [{"member": "e⁻ + GaHCl → GaCl⁻ + H (X = H)", "ωB97M-V": 0.76, "PBE0-D3(BJ)": 0.7, "r²SCAN-D4": 0.8, "B2GP-PLYP-D3(BJ)": 0.74, "CCSD(T)": 0.74}, {"member": "e⁻ + GaMeCl → GaCl⁻ + CH3 (X = Me)", "ωB97M-V": 0.65, "PBE0-D3(BJ)": 0.63, "r²SCAN-D4": 0.54, "B2GP-PLYP-D3(BJ)": 0.65, "CCSD(T)": 0.62}, {"member": "e⁻ + GaEtCl → GaCl⁻ + C2H5 (X = Et)", "ωB97M-V": 0.47, "PBE0-D3(BJ)": 0.45, "r²SCAN-D4": 0.36, "B2GP-PLYP-D3(BJ)": 0.51, "CCSD(T)": 0.48}, {"member": "e⁻ + GaFCl → GaCl⁻ + F (X = F)", "ωB97M-V": 2.85, "PBE0-D3(BJ)": 2.78, "r²SCAN-D4": 2.95, "B2GP-PLYP-D3(BJ)": 2.92, "CCSD(T)": 2.88}, {"member": "e⁻ + GaCl2 → GaCl⁻ + Cl (X = Cl)", "ωB97M-V": 1.81, "PBE0-D3(BJ)": 1.84, "r²SCAN-D4": 1.92, "B2GP-PLYP-D3(BJ)": 1.84, "CCSD(T)": 1.77}, {"member": "e⁻ + GaClBr → GaCl⁻ + Br (X = Br)", "ωB97M-V": 1.2, "PBE0-D3(BJ)": 1.34, "r²SCAN-D4": 1.42, "B2GP-PLYP-D3(BJ)": 1.34, "CCSD(T)": 1.23}, {"member": "e⁻ + GaClI → GaCl⁻ + I (X = I)", "ωB97M-V": 0.6, "PBE0-D3(BJ)": 0.77, "r²SCAN-D4": 0.8, "B2GP-PLYP-D3(BJ)": 0.78, "CCSD(T)": 0.61}, {"member": "e⁻ + GaCl(NH2) → GaCl⁻ + NH2 (X = NH2, amido)", "ωB97M-V": 1.14, "PBE0-D3(BJ)": 1.09, "r²SCAN-D4": 1.09, "B2GP-PLYP-D3(BJ)": 1.21, "CCSD(T)": 1.17}, {"member": "e⁻ + GaCl(NMe2) → GaCl⁻ + NMe2 (X = NMe2, dimethylamido)", "ωB97M-V": 0.58, "PBE0-D3(BJ)": 0.54, "r²SCAN-D4": 0.52, "B2GP-PLYP-D3(BJ)": 0.75, "CCSD(T)": 0.71}, {"member": "e⁻ + GaCl(NEtMe) → GaCl⁻ + NEtMe (X = NEtMe, ethylmethylamido)", "ωB97M-V": 0.57, "PBE0-D3(BJ)": 0.54, "r²SCAN-D4": 0.52, "B2GP-PLYP-D3(BJ)": 0.74, "CCSD(T)": 0.71}, {"member": "e⁻ + GaCl(NEt2) → GaCl⁻ + NEt2 (X = NEt2, diethylamido)", "ωB97M-V": 0.57, "PBE0-D3(BJ)": 0.53, "r²SCAN-D4": 0.51, "B2GP-PLYP-D3(BJ)": 0.76, "CCSD(T)": 0.72}, {"member": "e⁻ + GaCl(OH) → GaCl⁻ + OH (X = OH, hydroxo)", "ωB97M-V": 1.82, "PBE0-D3(BJ)": 1.77, "r²SCAN-D4": 1.86, "B2GP-PLYP-D3(BJ)": 1.91, "CCSD(T)": 1.88}, {"member": "e⁻ + GaCl(OMe) → GaCl⁻ + OCH3 (X = OMe, methoxo)", "ωB97M-V": 1.18, "PBE0-D3(BJ)": 1.12, "r²SCAN-D4": 1.18, "B2GP-PLYP-D3(BJ)": 1.36, "CCSD(T)": 1.32}, {"member": "e⁻ + GaCl(OEt) → GaCl⁻ + OEt (X = OEt, ethoxo)", "note": "OEt keeps 1 imaginary mode, of up to 64i cm⁻¹, which pushing the atoms that way didn't remove.", "ωB97M-V": 1.18, "PBE0-D3(BJ)": 1.11, "r²SCAN-D4": 1.18, "B2GP-PLYP-D3(BJ)": 1.38, "CCSD(T)": 1.33}, {"member": "e⁻ + GaCl(OiPr) → GaCl⁻ + OiPr (X = OiPr, isopropoxo)", "ωB97M-V": 1.29, "PBE0-D3(BJ)": 1.23, "r²SCAN-D4": 1.3, "B2GP-PLYP-D3(BJ)": 1.48, "CCSD(T)": 1.43}], "agreement": {"margin": 0.05, "all methods": {"on_each_member's_sign": {"agree": 15, "disagree": 0}, "on_each_pair's_order": {"agree": 84, "disagree": 11, "too_close_to_tell": 10}}, "PBE0-D3(BJ) against ωB97M-V": {"on_each_member's_sign": {"agree": 15, "disagree": 0}, "on_each_pair's_order": {"agree": 90, "disagree": 2, "too_close_to_tell": 13}, "mean_difference": -0.0153, "mean_absolute_difference_as_percent_of_the_mean_size": 5.5, "mean_absolute_difference_in_changes_between_members_as_percent_of_their_mean_size": 10.2}, "r²SCAN-D4 against ωB97M-V": {"on_each_member's_sign": {"agree": 15, "disagree": 0}, "on_each_pair's_order": {"agree": 87, "disagree": 1, "too_close_to_tell": 17}, "mean_difference": 0.0187, "mean_absolute_difference_as_percent_of_the_mean_size": 7.0, "mean_absolute_difference_in_changes_between_members_as_percent_of_their_mean_size": 16.8}, "B2GP-PLYP-D3(BJ) against ωB97M-V": {"on_each_member's_sign": {"agree": 15, "disagree": 0}, "on_each_pair's_order": {"agree": 85, "disagree": 3, "too_close_to_tell": 17}, "mean_difference": 0.113, "mean_absolute_difference_as_percent_of_the_mean_size": 10.4, "mean_absolute_difference_in_changes_between_members_as_percent_of_their_mean_size": 12.7}, "CCSD(T) against ωB97M-V": {"on_each_member's_sign": {"agree": 15, "disagree": 0}, "on_each_pair's_order": {"agree": 86, "disagree": 3, "too_close_to_tell": 16}, "mean_difference": 0.062, "mean_absolute_difference_as_percent_of_the_mean_size": 6.7, "mean_absolute_difference_in_changes_between_members_as_percent_of_their_mean_size": 11.9}}}]}